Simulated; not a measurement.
{"formula": "CsK3Na8", "space_group": "P3m1", "property": "electric field gradients and quadrupole couplings", "method": {"name": "r²SCAN", "program": "dft", "known_error": "In our tests on 74 crystals, 83 quadrupole couplings of various elements lay typically 10% from the measured ones, and within 25% four times in five, though small ones can be far off."}, "notes": ["The gradients are for atoms at rest. Vzz is the tensor's principal value of largest size. A coupling is the size of eQVzz/h, for the isotope's tabulated quadrupole moment Q (Stone, IAEA, INDC(NDS)-0833, 2021). A site's number counts its element's sites in the structure's order."], "caution": "Some of these results are doubtful; see the notes after them.", "structure": {"cell": {"a": 7.554, "c": 12.538}, "sites": [["Cs", "1a", 0, 0, 0], ["K", "1a", 0, 0, 0.3814], ["K", "1b", "1/3", "2/3", 0.4985], ["K", "1b", "1/3", "2/3", 0.8675], ["Na", "1c", "2/3", "1/3", 0.4342], ["Na", "1c", "2/3", "1/3", 0.9351], ["Na", "3d", 0.4995, 0.5005, 0.1926], ["Na", "3d", 0.8319, 0.1681, 0.682]], "relaxed_in": "r²SCAN", "starting_structure": "a calculated one from the Alexandria database"}, "values": {"sites": {"Cs": {"Vzz_1e21_V_per_m2": -0.59, "asymmetry": 0.0, "isotope": "133Cs", "quadrupole_coupling_size_MHz": 0.049, "highest_NQR_line_MHz": 0.01}, "K1": {"Vzz_1e21_V_per_m2": 0.09, "asymmetry": 0.0, "isotope": "39K", "quadrupole_coupling_size_MHz": 0.138, "highest_NQR_line_MHz": 0.069}, "K2": {"Vzz_1e21_V_per_m2": -0.05, "asymmetry": 0.0, "isotope": "39K", "quadrupole_coupling_size_MHz": 0.071, "highest_NQR_line_MHz": 0.035}, "K3": {"Vzz_1e21_V_per_m2": -0.3, "asymmetry": 0.0, "isotope": "39K", "quadrupole_coupling_size_MHz": 0.44, "highest_NQR_line_MHz": 0.22}, "Na1": {"Vzz_1e21_V_per_m2": -0.24, "asymmetry": 0.0, "Vzz_axis": "along c", "isotope": "23Na", "quadrupole_coupling_size_MHz": 0.592, "highest_NQR_line_MHz": 0.296}, "Na2": {"Vzz_1e21_V_per_m2": -0.45, "asymmetry": 0.0, "Vzz_axis": "along c", "isotope": "23Na", "quadrupole_coupling_size_MHz": 1.14, "highest_NQR_line_MHz": 0.571}, "Na3": {"Vzz_1e21_V_per_m2": -0.34, "asymmetry": 0.57, "Vzz_axis": "at right angles to c", "isotope": "23Na", "quadrupole_coupling_size_MHz": 0.853, "highest_NQR_line_MHz": 0.449}, "Na4": {"Vzz_1e21_V_per_m2": -0.24, "asymmetry": 0.15, "Vzz_axis": "at 31° to its shortest bond (to Na)", "isotope": "23Na", "quadrupole_coupling_size_MHz": 0.602, "highest_NQR_line_MHz": 0.302}}}, "ground_state": {"method": "r²SCAN", "program": "dft", "energy_above_hull_meV_per_atom": 4, "magnetic_order": "none"}, "notes_on_the_results": {"notes": ["At Na3, a coarser mesh of k-points changes the gradient by 7%.", "At Cs, K1, K2 and K3, a coarser mesh of k-points may change the gradient by up to a quarter, or by 0.04 × 10²¹ V/m² where it is small."]}, "run_times": {"this_property": ["r²SCAN single point with electric field gradients, 2 runs (12 atoms): 11 s (196 k-points) and 19 s (375 k-points) on 16 vCPUs (Intel Xeon)."]}}